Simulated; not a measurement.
{"material": "amorphous SiO₂/largely crystalline HfO₂ with an oxide layer of 50% Nb and 50% Tl", "family": "dipole layers between amorphous silica and largely crystalline hafnia", "design": {"dopant": "Nb", "codopant": "Tl", "share": 50}, "added_cations_1e14_per_cm2": {"Nb": 3.63, "Tl": 3.63}, "method": "Learned potentials made this structure. NEP89 quenched the two films, and PET-MAD relaxed them, and then, with every mass set to 25 u, melted the middle of the stack at 5000 K, held it at 3200 K for 4.5 ps, cooled it to 1400 K in 9 ps and then to 100 K, and relaxed it. r²SCAN at 500 eV (PAW, Γ point, dipole correction) then relaxed it for up to 12 steps, towards 0.12 eV/Å. Atoms tagged 0 stayed where the potentials put them, and those tagged 2 moved as one body. The undoped stacks' and crystalline oxides' values were calculated beforehand in the DFT code, with the same PAW files. A threshold shift is the vacuum step of a blank, which is the same stack with a layer of HfO₂, less this stack's.", "check_against_measurements": "This method missed its check: for six elements, differences between mean shifts were 0.32 V off, where 0.25 was allowed and predicting no change gives 0.44. That supports a large change's direction, and not its size. The other quantities are unchecked. No measured shift was compared for Nb. No measured shift was compared for Tl.", "limits": "There is no silicon channel, gate metal or fixed charge, and the layer was put at the interface by hand. The potentials have no explicit long-range electrostatics. PET-MAD's energies favour large dipoles more than r²SCAN's do, so it probably exaggerates differences between layers. The slab's free faces can set its gap. The melt's height is fixed by an assumed volume for each oxide, which the added thickness mostly repeats.", "note": "This is one small glass. Its step scatters from glass to glass by 0.6 to 1.2 V, depending on the layer, so only the mean of many is a prediction. A state's shares are as the DFT code divides it among the atoms, and another division would give other shares.", "zero_of_the_shifts": "The blank only adds HfO₂ to HfO₂, which should shift nothing, yet its vacuum step lies 0.26 ± 0.05 V from that of the stack with no layer, for an unknown cause. So the zero of these shifts is unsure by about that much, and those from the blank were mostly more negative than the measured ones.", "threshold_shift_of_all_cells_V": {"mean": -0.577, "standard_error": 0.077, "cells": 125, "mean_from_the_stack_with_no_layer": -0.313}, "r2SCAN": {"vacuum_step_hafnia_less_silica_eV": -0.912, "slab_gap_eV": 3.147, "highest_filled_state_shares": {"O": 0.67, "Si": 0.05, "Hf": 0.0, "Nb": 0.01, "Tl": 0.28}, "lowest_empty_state_shares": {"O": 0.33, "Si": 0.01, "Hf": 0.01, "Nb": 0.65, "Tl": 0.01}, "threshold_shift_V": -0.318, "largest_force_left_eV_per_angstrom": 0.104, "dopants": {"Nb": {"effective_coordination_number": 3.95, "oxygen_bond_angstrom": 1.87, "share_of_its_oxygens_on_Si": 0.13, "share_of_its_oxygens_on_Hf": 0.53}, "Tl": {"effective_coordination_number": 2.74, "oxygen_bond_angstrom": 2.556, "share_of_its_oxygens_on_Si": 0.27, "share_of_its_oxygens_on_Hf": 0.45}}, "Si_O_Si_bridges": 46, "oxygens_on_one_Si": 4, "O_O_bonds": 0}, "structure_from_the_learned_potentials": {"cell_angstrom": [10.5, 10.5, 30.0], "elements": "O Si O O Si Si O O O O O Si O Si O Si O O Si O O O O Si Si O Si O Si O Si O O O Si Si O O Si O O O Si O Si O Si Si Si O O O Si Si O O O Si O O O O O O O Si O O O O O O O O O Hf Hf O O O O O O O O Hf O O O O O O O Hf O O O O O O Hf Hf O O O O Hf O Hf Hf O O O Hf Hf O O O O Hf O O O Hf O Hf O O O Hf Hf Hf O Hf O Hf O Hf Hf Hf Hf O O Hf O O O O O O Nb Tl Nb Tl O O Tl O Tl O Nb Nb O O", "tags": "10000011001001100010110110111100101010111001000100110000111000100000101021221112222212211222121221111221111112211112122111212222222222111122111111111111111111111111", "positions_angstrom": [[8.596, 9.273, 9.817], [5.124, 1.172, 6.451], [5.323, 3.706, 8.788], [8.865, 1.651, 6.153], [7.66, 2.62, 6.672], [10.136, 1.412, 7.124], [7.652, 1.929, 12.709], [3.785, 0.384, 10.642], [8.237, 4.099, 6.42], [4.528, 6.225, 8.794], [0.264, 8.469, 12.457], [8.641, 9.618, 8.28], [7.549, 8.554, 5.429], [3.626, 0.818, 12.229], [2.959, 2.334, 12.11], [0.167, 6.698, 8.815], [8.772, 8.165, 7.578], [3.753, 8.69, 9.256], [2.878, 10.004, 9.644], [9.89, 0.076, 8.002], [9.66, 4.074, 10.522], [4.894, 0.767, 13.114], [0.75, 8.021, 8.018], [9.768, 7.378, 11.776], [1.075, 9.839, 12.004], [2.434, 0.303, 8.314], [7.403, 8.8, 10.791], [8.184, 7.777, 11.799], [2.228, 3.311, 11.06], [3.206, 4.147, 10.078], [5.025, 7.752, 8.839], [9.002, 6.321, 5.61], [6.288, 1.889, 10.502], [10.246, 2.674, 8.152], [8.33, 2.904, 13.802], [6.013, 2.256, 8.985], [9.767, 3.382, 13.08], [3.163, 4.462, 7.391], [10.051, 2.634, 9.806], [1.386, 4.427, 11.92], [7.126, 10.198, 11.537], [3.552, 1.296, 6.07], [1.809, 5.321, 7.089], [2.427, 10.271, 12.801], [9.44, 5.14, 6.638], [1.423, 5.681, 8.642], [2.34, 0.419, 6.704], [10.278, 4.474, 11.989], [8.935, 7.883, 5.97], [7.305, 10.165, 7.556], [1.49, 9.636, 10.45], [7.388, 4.005, 14.337], [4.047, 4.688, 8.783], [1.264, 8.144, 6.469], [5.156, 1.198, 8.088], [0.493, 4.634, 6.368], [6.193, 8.058, 9.994], [7.564, 1.252, 11.276], [8.939, 1.567, 10.395], [9.471, 5.82, 8.116], [0.996, 1.225, 6.299], [10.416, 8.448, 5.566], [9.815, 5.937, 12.535], [2.024, 6.709, 6.223], [6.22, 2.295, 5.96], [6.49, 9.203, 6.508], [7.465, 2.416, 8.276], [5.609, 8.139, 7.363], [10.304, 7.084, 10.299], [2.268, 9.375, 6.182], [1.092, 2.392, 10.303], [5.518, 10.246, 5.773], [4.457, 5.056, 24.521], [3.056, 8.588, 20.595], [6.942, 10.305, 22.754], [8.417, 3.306, 24.14], [9.463, 6.854, 20.398], [5.566, 8.622, 20.878], [1.721, 8.558, 17.105], [1.692, 3.302, 22.755], [4.459, 8.554, 24.518], [6.939, 3.307, 22.758], [9.664, 3.314, 22.553], [4.46, 1.555, 24.518], [1.392, 1.612, 17.233], [5.827, 5.056, 23.048], [4.417, 10.308, 22.561], [2.711, 3.295, 19.066], [8.265, 8.536, 20.613], [1.692, 6.802, 22.757], [2.017, 1.55, 24.568], [9.712, 1.558, 24.507], [0.307, 5.004, 20.869], [0.578, 5.053, 23.04], [8.517, 7.103, 15.195], [7.271, 8.557, 24.569], [2.016, 5.05, 24.57], [0.273, 1.661, 20.86], [3.047, 1.471, 20.736], [5.572, 1.55, 20.927], [1.582, 1.57, 19.308], [0.581, 8.552, 23.038], [4.413, 6.808, 22.562], [5.571, 4.96, 20.87], [8.287, 1.569, 20.756], [9.749, 4.361, 16.225], [6.85, 1.531, 19.33], [3.087, 5.111, 20.753], [6.792, 8.698, 19.14], [0.582, 1.552, 23.037], [7.272, 1.555, 24.568], [5.48, 3.192, 18.927], [6.747, 5.328, 17.068], [9.402, 10.29, 20.43], [4.153, 3.288, 20.487], [2.017, 8.554, 24.568], [8.036, 10.389, 18.863], [6.941, 6.805, 22.758], [1.694, 10.303, 22.752], [1.705, 5.119, 19.272], [8.423, 7.218, 18.476], [1.271, 2.782, 14.904], [9.71, 5.058, 24.514], [9.398, 3.345, 20.376], [9.712, 8.554, 24.509], [8.418, 6.804, 24.142], [4.412, 3.311, 22.563], [9.664, 6.807, 22.553], [7.27, 5.055, 24.571], [3.162, 3.302, 24.147], [8.418, 10.304, 24.138], [5.829, 1.555, 23.047], [9.668, 10.306, 22.553], [3.164, 10.302, 24.144], [0.3, 8.522, 20.908], [6.7, 4.827, 19.072], [0.237, 3.38, 18.762], [4.287, 6.812, 20.454], [3.164, 6.802, 24.147], [5.83, 8.556, 23.046], [4.186, 10.3, 20.431], [6.494, 8.351, 17.018], [8.288, 5.163, 20.362], [1.575, 8.502, 19.208], [2.814, 10.398, 18.678], [0.362, 10.256, 19.055], [0.43, 6.788, 19.01], [7.993, 3.181, 18.844], [5.54, 10.367, 18.937], [1.819, 4.934, 17.11], [7.641, 6.931, 16.78], [0.436, 6.784, 15.153], [0.708, 3.534, 16.704], [6.557, 5.991, 13.627], [0.778, 10.461, 15.203], [2.964, 6.779, 18.858], [3.838, 6.884, 16.541], [0.073, 0.564, 12.446], [5.98, 0.591, 15.12], [5.792, 6.788, 19.107], [0.277, 1.383, 14.183], [2.149, 10.342, 16.695], [9.066, 1.795, 14.833], [3.662, 10.371, 15.842]]}, "structure_after_r2SCAN": {"cell_angstrom": [10.5, 10.5, 30.0], "elements": "O Si O O Si Si O O O O O Si O Si O Si O O Si O O O O Si Si O Si O Si O Si O O O Si Si O O Si O O O Si O Si O Si Si Si O O O Si Si O O O Si O O O O O O O Si O O O O O O O O O Hf Hf O O O O O O O O Hf O O O O O O O Hf O O O O O O Hf Hf O O O O Hf O Hf Hf O O O Hf Hf O O O O Hf O O O Hf O Hf O O O Hf Hf Hf O Hf O Hf O Hf Hf Hf Hf O O Hf O O O O O O Nb Tl Nb Tl O O Tl O Tl O Nb Nb O O", "tags": "10000011001001100010110110111100101010111001000100110000111000100000101021221112222212211222121221111221111112211112122111212222222222111122111111111111111111111111", "positions_angstrom": [[8.593, 9.263, 9.812], [5.124, 1.172, 6.451], [5.323, 3.706, 8.788], [8.865, 1.651, 6.153], [7.66, 2.62, 6.672], [10.136, 1.412, 7.124], [7.682, 1.957, 12.688], [3.813, 0.381, 10.639], [8.237, 4.099, 6.42], [4.528, 6.225, 8.794], [0.272, 8.478, 12.456], [8.641, 9.618, 8.28], [7.549, 8.554, 5.429], [3.652, 0.8, 12.231], [2.98, 2.316, 12.107], [0.167, 6.698, 8.815], [8.772, 8.165, 7.578], [3.753, 8.69, 9.256], [2.884, 10.009, 9.652], [9.89, 0.076, 8.002], [9.667, 4.04, 10.565], [4.911, 0.773, 13.137], [0.75, 8.021, 8.018], [9.783, 7.375, 11.783], [1.105, 9.847, 12.041], [2.434, 0.303, 8.314], [7.407, 8.793, 10.797], [8.196, 7.773, 11.804], [2.239, 3.296, 11.066], [3.212, 4.15, 10.086], [5.025, 7.752, 8.839], [9.002, 6.321, 5.61], [6.303, 1.887, 10.498], [10.246, 2.674, 8.152], [8.351, 2.875, 13.832], [6.013, 2.256, 8.985], [9.79, 3.395, 13.157], [3.163, 4.462, 7.391], [10.066, 2.618, 9.816], [1.397, 4.397, 11.94], [7.137, 10.197, 11.536], [3.552, 1.296, 6.07], [1.809, 5.321, 7.089], [2.495, 10.218, 12.804], [9.44, 5.14, 6.638], [1.423, 5.681, 8.642], [2.34, 0.419, 6.704], [10.288, 4.453, 12.029], [8.935, 7.883, 5.97], [7.305, 10.165, 7.556], [1.497, 9.672, 10.472], [7.395, 3.954, 14.398], [4.047, 4.688, 8.783], [1.264, 8.144, 6.469], [5.156, 1.198, 8.088], [0.493, 4.634, 6.368], [6.192, 8.056, 9.994], [7.579, 1.251, 11.274], [8.959, 1.537, 10.388], [9.471, 5.82, 8.116], [0.996, 1.225, 6.299], [10.416, 8.448, 5.566], [9.839, 5.934, 12.54], [2.024, 6.709, 6.223], [6.22, 2.295, 5.96], [6.49, 9.203, 6.508], [7.465, 2.416, 8.276], [5.609, 8.139, 7.363], [10.307, 7.08, 10.3], [2.268, 9.375, 6.182], [1.114, 2.382, 10.291], [5.518, 10.246, 5.773], [4.454, 5.02, 24.821], [3.054, 8.553, 20.899], [6.938, 10.268, 23.053], [8.413, 3.269, 24.44], [9.463, 6.811, 20.702], [5.566, 8.586, 21.175], [1.643, 8.503, 17.382], [1.689, 3.265, 23.054], [4.456, 8.517, 24.817], [6.936, 3.27, 23.057], [9.661, 3.277, 22.853], [4.457, 1.518, 24.818], [1.418, 1.556, 17.484], [5.824, 5.02, 23.348], [4.414, 10.271, 22.86], [2.717, 3.256, 19.342], [8.27, 8.492, 20.912], [1.689, 6.765, 23.056], [2.014, 1.513, 24.868], [9.708, 1.521, 24.806], [0.315, 4.944, 21.156], [0.575, 5.016, 23.339], [8.58, 7.017, 15.544], [7.268, 8.52, 24.868], [2.013, 5.013, 24.869], [0.287, 1.626, 21.142], [3.045, 1.426, 21.008], [5.571, 1.517, 21.229], [1.593, 1.521, 19.58], [0.578, 8.515, 23.337], [4.41, 6.771, 22.862], [5.572, 4.928, 21.166], [8.292, 1.533, 21.068], [9.746, 4.188, 16.445], [6.862, 1.499, 19.647], [3.084, 5.074, 21.03], [6.796, 8.668, 19.445], [0.579, 1.515, 23.336], [7.269, 1.518, 24.867], [5.488, 3.166, 19.233], [6.74, 5.293, 17.362], [9.41, 10.254, 20.729], [4.152, 3.253, 20.778], [2.014, 8.517, 24.868], [8.045, 10.353, 19.178], [6.938, 6.768, 23.058], [1.691, 10.266, 23.051], [1.705, 5.084, 19.55], [8.422, 7.139, 18.791], [1.242, 2.701, 15.123], [9.707, 5.021, 24.813], [9.412, 3.306, 20.674], [9.709, 8.517, 24.808], [8.414, 6.767, 24.441], [4.409, 3.274, 22.862], [9.661, 6.77, 22.852], [7.267, 5.018, 24.871], [3.159, 3.264, 24.446], [8.415, 10.267, 24.438], [5.826, 1.518, 23.346], [9.664, 10.269, 22.852], [3.161, 10.265, 24.444], [0.304, 8.496, 21.198], [6.713, 4.796, 19.377], [0.237, 3.325, 19.026], [4.284, 6.776, 20.75], [3.161, 6.765, 24.446], [5.827, 8.519, 23.346], [4.186, 10.259, 20.728], [6.513, 8.344, 17.327], [8.293, 5.124, 20.677], [1.576, 8.466, 19.506], [2.809, 10.327, 18.947], [0.357, 10.225, 19.337], [0.429, 6.751, 19.32], [8.004, 3.147, 19.158], [5.546, 10.335, 19.244], [1.786, 4.918, 17.374], [7.638, 6.903, 17.094], [0.469, 6.709, 15.321], [0.728, 3.466, 16.984], [6.637, 6.021, 13.903], [0.761, 10.422, 15.401], [2.963, 6.752, 19.147], [3.856, 6.886, 16.829], [0.161, 0.588, 12.554], [5.764, 0.901, 15.247], [5.787, 6.754, 19.405], [0.281, 1.325, 14.352], [2.112, 10.264, 16.953], [9.024, 1.731, 14.856], [3.61, 10.23, 16.074]]}, "run_times": ["melt and quench of 2 cells with the learned potential PET-MAD, 64 runs (164 atoms): 2,164 to 11,485 s each on 4 vCPUs (AMD EPYC, Intel Xeon).", "r²SCAN relaxation, 126 runs (164 atoms): 118 to 1,470 s each on 16 vCPUs (AMD EPYC, Intel Xeon).", "HSE06 single point, 4 runs (164 atoms): 446 to 1,003 s each on 16 vCPUs (AMD EPYC, Intel Xeon)."]}